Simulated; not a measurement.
{"formula": "YAuAl", "space_group": "Pnma", "property": "relaxed structure and formation energy", "method": {"name": "r²SCAN", "program": "our DFT code", "known_error": "On alloys and other crystals with few anions or none in our tests, it missed measured formation enthalpies by 0.05 eV per atom and volumes by 1.5% on average."}, "notes": ["A learned potential took the relaxation's first steps, and DFT finished it. No distortion of lower symmetry was looked for, except any that an order of spins or orbitals brings, so the crystal may be unstable against one.", "The values with spin–orbit coupling rest on a further run, with no atom moved. All the others leave it out. In our tests on six compounds, our DFT code and VASP differed by 0.01 eV per atom on average in the coupling's effect on the formation energy.", "The hull is built from a list of measured and predicted phases of these elements, in the same method. Most of those were relaxed by a learned potential and then loosely by DFT, which in a few left the potential's cell as it was.", "In our tests the cohesive energies of 22 transition metals missed by 0.4 eV per atom on average, and a compound carries its elements' errors in proportion.", "The states at the Fermi level are averaged over about 0.1 eV.", "The formation energy is relative to hcp Y (ferromagnetic in r²SCAN, unlike the real metal; the moments lower it by about 40 meV per atom), fcc Au and fcc Al."], "structure": {"cell": {"a": 7.199, "b": 4.458, "c": 7.757}, "sites": [["Y", "4c", 0.0072, 0.25, 0.2005], ["Au", "4c", 0.2886, 0.25, 0.9079], ["Al", "4c", 0.1769, 0.25, 0.5798]], "relaxed_in": "r²SCAN", "before_relaxation": {"source": "a calculated one from the Materials Project", "space_group": "Pnma", "cell": {"a": 7.181, "b": 4.459, "c": 7.76}, "sites": [["Y", "4c", 0.0068, 0.25, 0.2008], ["Au", "4c", 0.2877, 0.25, 0.9074], ["Al", "4c", 0.1772, 0.25, 0.5786]]}}, "values": {"formation_energy_eV_per_atom": -0.885, "energy_above_hull_meV_per_atom": 0, "cohesive_energy_eV_per_atom": 4.6, "band_gap_eV": 0.0, "states_at_fermi_level_per_eV_per_atom": 0.51, "unenhanced_sommerfeld_coefficient_mJ_per_K2_per_mol_of_atoms": 1.19, "density_g_per_cm3": 8.35, "volume_Å3_per_atom": 20.74, "magnetic_order": "none", "formation_energy_with_spin_orbit_eV_per_atom": -0.922, "band_gap_with_spin_orbit_eV": 0.0, "states_at_fermi_level_with_spin_orbit_per_eV_per_atom": 0.5, "dimensions_of_bonding": 3, "is_polar": false, "nearest_neighbours_Å": {"Au–Al": 2.61, "Y–Au": 3.04}, "neighbours": {"Y": "6 Au at 3.04 to 3.42 Å, 6 Al at 3.10 to 3.32 Å and 2 Y at 3.68 Å", "Au": "4 Al (2 at 2.61, 1 at 2.67 and 1 at 2.80 Å) and 6 Y at 3.04 to 3.42 Å", "Al": "4 Au (2 at 2.61, 1 at 2.67 and 1 at 2.80 Å) and 6 Y at 3.10 to 3.32 Å"}, "shortest_distances_of_other_pairs_Å": {"Al–Al": 3.6}, "lowest_mixture_of_other_formulas": [{"formula": "Y3Au4Al4", "space_group": "Immm", "share_of_atoms": 0.458, "formation_energy_eV_per_atom": -0.838, "structure_is_by_analogy": true}, {"formula": "Y3Au2Al4", "space_group": "C2/m", "share_of_atoms": 0.375, "formation_energy_eV_per_atom": -0.749, "structure_is_from": "Alexandria"}, {"formula": "YAu", "space_group": "Cmcm", "share_of_atoms": 0.167, "formation_energy_eV_per_atom": -0.957, "structure_is_from": "the Materials Project"}], "energy_above_that_mixture_meV_per_atom": -60}, "notes_on_the_results": {"notes": ["Learned potentials relaxed some other structures of this formula and put them higher, and DFT didn't calculate them, so one may still be lower. The nearest are in space groups P-62m and C2/m, and are estimated to lie about 10 and 45 meV per atom higher.", "The relaxed crystal is itself among the listed phases, one from the Materials Project, and the Materials Project or the COD lists a sample in its space group.", "No lower state came from starting with parallel or opposed spins."]}, "run_times": {"relaxation_and_ground_state": ["Our DFT code, r²SCAN single point, 7 runs (12 atoms): from 11 s (144 k-points, light settings) to 1.9 min (144 k-points, spin-polarised, light settings) on 4 vCPUs (AMD EPYC), summing to 6.6 min.", "Our DFT code, r²SCAN single point, 4 runs: from 11 s (12 atoms, 360 k-points) to 41 s (24 atoms, 72 k-points, spin-polarised, light settings) on 16 vCPUs, summing to 85 s.", "Our DFT code, r²SCAN relaxation (12 atoms, 160 k-points, 7 steps): 21 s on 16 vCPUs (AMD EPYC).", "Our DFT code, r²SCAN single point with band energies (12 atoms, 200 k-points, bands at 176 k-points): 13 s on 16 vCPUs (AMD EPYC).", "Our DFT code, r²SCAN single point with density of states (12 atoms, 108 k-points, 864-point k-mesh for the density of states): 6 s on 16 vCPUs (AMD EPYC).", "Our DFT code, r²SCAN+SOC single point with density of states (12 atoms, 108 k-points, 864-point k-mesh for the density of states): 80 s on 16 vCPUs (AMD EPYC).", "Together these used 81 vCPU-minutes."]}}